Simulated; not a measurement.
{"formula": "Sr2Pt3In4", "space_group": "P-62m", "property": "orbital make-up of the electronic states", "method": {"name": "r²SCAN, with Löwdin's projections of the states", "program": "our DFT code", "known_error": "In our tests on 61 crystals, our DFT code and VASP agreed within 0.05 eV on a centre and 1 point on a share nine times in ten, but another choice of orbitals often changes a share by 10 to 60% of itself, and typically moves a centre by 0.1 eV, or by 0.3 for an early metal's d and 0.7 for a metal's p."}, "notes": ["Our DFT code projects the states on free atoms' orbitals, made orthogonal by Löwdin's method, and our own script averages over energy, so counts and shares are approximate.", "A shell's centre is the mean energy of the middle 80% of its filled states, over all its element's atoms, and its marks are the means around their 10% and 90% points. Its count includes its share of the bonds, so a formally empty shell has one too.", "Energies are from the Fermi level, and states are counted down to −12 eV, or −17 for In 5s and In 5p. A shell may have gaps between its marks, so its centre is a mean and needn't be a level. Weight in a distant band can pull a mark far out, and the centre too.", "Densities of states are of both spins, and are converged to about 5%, except beside narrow peaks and in dips. Those at the Fermi level are averaged over about 0.1 eV, so beside a steep edge they take in its tail.", "The rest of the states lies in shells that aren't named, such as most elements' outer s, or in no orbital, as between the atoms. Most metals' empty p shells aren't projected on, so their neighbours' counts and shares take in part of that weight.", "The empty d shell of Sr is projected on for the shares, and not for the counts.", "The d shell of Sr is wide enough to take in part of the neighbours' states, so its weight at the Fermi level can be too high.", "These states are calculated without spin–orbit coupling, which would split In 5p and Pt 5d."], "structure": {"cell": {"a": 14.725, "c": 4.544}, "sites": [["Sr", "2c", "1/3", "2/3", 0], ["Sr", "3f", 0.4482, 0, 0], ["Sr", "3g", 0.8131, 0, 0.5], ["Pt", "3f", 0.1815, 0, 0], ["Pt", "3f", 0.6476, 0, 0], ["Pt", "6k", 0.1698, 0.4823, 0.5], ["In", "1a", 0, 0, 0], ["In", "3g", 0.2772, 0, 0.5], ["In", "6j", 0.1839, 0.3793, 0], ["In", "6k", 0.1245, 0.645, 0.5]], "relaxed_in": "r²SCAN", "starting_structure": "a calculated one from the Materials Project"}, "values": {"filled_shells": {"Pt 5d": {"electrons_per_atom": 9.2, "centre_eV": -3.1, "lower_mark_eV": -4.2, "upper_mark_eV": -2.1}, "In 5s": {"electrons_per_atom": 1.3, "centre_eV": -5.71, "lower_mark_eV": -8.2, "upper_mark_eV": -1.3}, "In 5p": {"electrons_per_atom": 2.2, "centre_eV": -3.0, "lower_mark_eV": -6.6, "upper_mark_eV": -0.4}}, "states_at_the_fermi_level_per_eV_per_atom": 0.42, "mean_states_per_eV_per_atom_in_ranges_from_the_fermi_level": {"−1.5 to 0 eV": 0.41, "−0.3 to 0 eV": 0.47, "0 to 0.3 eV": 0.45, "0 to 1.5 eV": 0.43}, "shares_at_the_fermi_level_percent": {"In 5p": 49, "Sr 4d": 19, "Pt 5d": 17, "In 5s": 6, "the rest": 9}, "states_at_the_fermi_level_per_eV_per_atom_of_its_element": {"Sr 4d": 0.35, "Pt 5d": 0.21, "In 5s": 0.057, "In 5p": 0.46}}, "ground_state": {"method": "r²SCAN", "program": "our DFT code", "energy_above_hull_meV_per_atom": 0, "magnetic_order": "none"}, "notes_on_the_results": {"notes": ["Within 1.5 eV of the Fermi level the density of states, per eV and atom and averaged over about 0.1 eV, is highest (0.50) at −0.25 eV. Within 1.5 eV of the Fermi level it is lowest (0.26) at the upper end of that range."]}, "run_times": {"this_property": ["Our DFT code, r²SCAN single point with density of states, 2 runs (36 atoms, 72 k-points, 540-point k-mesh for the density of states): 6.4 to 7.7 min each on 16 vCPUs (AMD EPYC).", "Of these, the runs added for the analysis of the shells (methods run: r²SCAN) used 1.7 vCPU-hours.", "Of these, the runs added for the analysis of the Fermi level (methods run: r²SCAN) used 2.0 vCPU-hours.", "A calculation may also rest on runs that weren't added for it."]}}